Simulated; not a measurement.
{"material": "amorphous Ta₅₂Ba₁₉Ga₁₇Ge₁₂ oxide", "nominal_atomic_percent": {"Ba": 6.37, "Ga": 5.7, "Ge": 4.02, "O": 66.5, "Ta": 17.42}, "how_its_cells_were_made": "The learned potential PET-MAD-S 1.6 cooled 6 melts of about 102 atoms (starting temperature 3900 to 4500 K) at 87 to 99 K/ps, with its pressure corrected to DFT's, to 45% of their starting temperature, and then to 300 K in a few ps. VASP, in r²SCAN+rVV10 without spin, then relaxed each glass's atoms and volume at 0 K. Springs kept the hot anions from pairing. So fast a quench leaves more disorder than a real glass has, and the composition may really crystallise or unmix.", "cell": "Number 6 of 6. One cell's values scatter about the glass's.", "atoms_in_the_cell": {"Ba": 7, "Ga": 6, "Ge": 4, "O": 69, "Ta": 18}, "structure": {"method": "A learned potential's quench, last relaxed in r²SCAN+rVV10 by our DFT code.", "cubic_cell_side_angstrom": 11.465, "positions_angstrom": {"Ba": [[1.12, 3.44, 7.31], [7.32, 4.0, 4.14], [8.13, 8.44, 4.46], [4.24, 8.46, 6.09], [2.01, 8.08, 9.96], [5.54, 2.01, 0.96], [0.14, 9.63, 3.03]], "Ga": [[9.19, 2.32, 8.88], [3.65, 0.46, 7.02], [6.99, 3.99, 9.7], [8.66, 9.73, 0.69], [5.66, 7.29, 9.96], [3.87, 5.5, 7.8]], "Ge": [[0.63, 7.67, 6.1], [8.02, 9.26, 8.74], [5.64, 9.89, 1.87], [2.72, 11.21, 1.83]], "O": [[4.85, 8.38, 1.75], [0.73, 1.73, 5.29], [2.27, 0.27, 3.45], [2.3, 4.0, 4.63], [6.13, 2.03, 5.52], [6.96, 1.12, 3.2], [7.66, 11.04, 5.68], [9.55, 6.65, 7.92], [8.47, 1.36, 0.99], [9.12, 5.41, 11.39], [1.21, 8.34, 7.52], [10.81, 0.76, 2.68], [1.14, 11.05, 10.23], [8.73, 9.37, 7.17], [4.19, 3.73, 7.47], [6.48, 6.67, 0.1], [1.87, 7.88, 4.79], [10.58, 10.71, 8.26], [0.62, 5.87, 3.35], [9.53, 1.46, 7.3], [10.01, 1.17, 10.13], [10.86, 3.54, 0.66], [2.07, 4.49, 0.63], [10.69, 10.53, 5.4], [3.54, 2.74, 10.61], [0.58, 5.85, 5.94], [4.99, 9.04, 10.21], [3.31, 6.01, 6.1], [7.85, 5.38, 9.02], [8.18, 2.95, 10.57], [6.9, 10.64, 8.81], [9.35, 2.9, 2.74], [9.25, 5.95, 2.92], [6.64, 4.59, 6.74], [9.04, 9.6, 10.14], [11.41, 6.47, 10.0], [4.67, 11.06, 5.63], [6.1, 10.01, 3.59], [1.02, 2.72, 2.79], [3.8, 10.24, 8.01], [6.68, 7.42, 6.27], [10.28, 3.89, 8.84], [3.61, 6.24, 3.13], [2.67, 5.18, 9.23], [8.68, 7.99, 1.27], [4.16, 2.36, 3.15], [4.14, 0.25, 10.54], [2.23, 1.2, 0.86], [4.5, 11.24, 1.79], [4.71, 4.59, 1.11], [3.31, 1.79, 5.83], [10.4, 10.37, 0.49], [5.14, 1.11, 8.02], [2.38, 1.16, 8.27], [2.02, 9.76, 1.33], [7.21, 7.75, 8.91], [1.0, 2.39, 10.43], [4.65, 6.98, 8.44], [8.83, 10.32, 2.66], [6.52, 6.33, 2.63], [7.26, 2.66, 8.38], [5.34, 4.57, 9.94], [10.64, 7.72, 4.99], [8.77, 5.83, 5.58], [7.5, 4.22, 1.46], [6.87, 10.29, 0.7], [9.32, 1.28, 4.64], [10.55, 3.94, 4.84], [3.89, 6.62, 11.33]], "Ta": [[2.28, 5.87, 4.46], [5.07, 10.63, 9.32], [7.72, 6.18, 7.14], [5.76, 2.75, 7.21], [10.69, 10.96, 10.13], [9.0, 3.24, 0.86], [3.62, 4.64, 10.81], [4.83, 6.43, 1.63], [9.55, 11.12, 6.63], [8.88, 0.7, 2.74], [1.14, 2.94, 0.85], [2.66, 2.11, 4.13], [8.0, 6.27, 1.27], [6.22, 0.17, 4.74], [2.38, 1.12, 10.12], [9.91, 5.63, 9.48], [10.49, 5.8, 4.39], [10.93, 2.2, 4.08]]}}, "density": {"method": "The volume that VASP's r²SCAN+rVV10 gave after the learned potential's quench.", "known_error": "It was 4% from the measured density (root mean square) in 45 oxide glasses and dense films.", "g_per_cm3": 6.64}, "thermal_conductivity": {"method": "Calculated by the harmonic theory of Allen and Feldman, in r²SCAN+rVV10 without spin, by our plane-wave PAW DFT code. That relaxed the cell's atoms again at its volume, to 0.003 eV/Å, and found its force constants by perturbation theory, at 500 eV and Γ. They were interpolated to 4×4×4 wavevectors, with the long-ranged forces of the Born charges. A mode's diffusivity sums its couplings to the others by the heat flux, and we gave that sum's delta function a Gaussian's standard deviation of 0.96 meV, which is four spacings of the lower half of the modes. The modes have Bose–Einstein statistics, and the structure is frozen at every temperature. Anharmonicity, the long free paths of sound waves, any electrons' heat and a film's interfaces are left out.", "known_error": "It usually reads low, and it failed its check on films. For about 55 bulk oxide glasses at room temperature, it gave a median 0.8 of the measured value, and 0.65 to 1.1 for eight in ten. About a quarter of those were measured as diffusivities, which we multiplied by our own heat capacities. For 19 oxide and nitride films the median was 0.8 too, but that range was 0.5 to 1.6, and it predicted the changes between one laboratory's films no better than assuming none. In–Zn and In–Ga–Zn oxides read 0.45 to 0.75, and no oxide of Hf or Zr could be checked. Other temperatures are nearly unchecked, and the cold values can be much lower still, as Si₃N₄'s was at 100 K.", "cautions": ["Some of these results are doubtful; see the notes after them."], "at_300_k_w_per_m_k": 0.576, "along_x_y_and_z_at_300_k_w_per_m_k": [0.582, 0.556, 0.59], "by_temperature_w_per_m_k": {"100 K": 0.327, "150 K": 0.421, "200 K": 0.488, "250 K": 0.538, "300 K": 0.576, "400 K": 0.625, "500 K": 0.655, "600 K": 0.673}, "notes_on_the_results": {"cautions": ["In this cell, some interpolated modes away from Γ are imaginary, and are left out."]}}, "dielectric_response": {"method": "Perturbation theory in r²SCAN+rVV10 by our DFT code, on a shifted 2×2×2 mesh, with the ions' part from the harmonic modes at Γ. One soft mode can dominate that part in a cell.", "known_error": "These weren't themselves checked against measurements. In 356 oxide cells both constants were a median 2% above those of a method in VASP, whose static constant erred by about 25% against measured oxides. That one was 1.6 to 1.8 times too high for five of nine films with much La or Zr, and only 0.4 to 0.6 of the four highest measured constants, those of Nb₂O₅, SrTa₂O₆, LaLuO₃ and a bismuth borate.", "electronic_dielectric_constant": 3.76, "static_dielectric_constant": 19.5, "mean_born_charges_e": {"Ba": 2.87, "Ga": 3.28, "Ge": 3.42, "O": -2.23, "Ta": 5.59}}, "run_times": ["r²SCAN+rVV10 relaxation, perturbation theory with a field and Allen–Feldman sums in our DFT code (104 atoms): 628 s on 16 vCPUs (AMD EPYC)."]}